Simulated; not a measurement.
{"formula": "NaScIn2F6", "space_group": "R3m", "property": "Bader charges", "method": {"name": "r²SCAN, with Bader's analysis of the density", "program": "our DFT code", "known_error": "In our tests on over 100 crystals, our DFT code's and VASP's mean charges of an element differed by 0.01 e in the median, and by about 0.3 e at most, in perchlorates, where our DFT code's match a calculation with all the electrons."}, "notes": ["A Bader charge is not an oxidation state: in a salt it's usually smaller, and in an alloy it also counts how the atoms share the space.", "Our own script averages the atoms' charges, and gives any maximum of the density on a bond between two like atoms of a non-metal or metalloid to those atoms.", "The remaining notes are on the crystal's structure and ground state.", "The gap of a halide in r²SCAN is typically 25 to 35% too narrow, by our tests."], "values": {"mean_charges_e": {"Na": 0.91, "Sc": 2.23, "In": 0.92, "F": -0.83}, "mean_basin_volumes_Å3": {"Na": 8.1, "Sc": 8.2, "In": 27.0, "F": 15.1}}, "structure": {"cell": {"a": 6.123, "c": 14.894}, "sites": [["Na", "3a", 0, 0, 0], ["Sc", "3a", 0, 0, 0.4951], ["In", "3a", 0, 0, 0.2701], ["In", "3a", 0, 0, 0.7691], ["F", "9b", 0.165, 0.835, 0.5622], ["F", "9b", 0.1868, 0.8132, 0.0727]], "relaxed_in": "r²SCAN", "starting_structure": "a calculated one from the Alexandria database"}, "ground_state": {"method": "r²SCAN", "program": "our DFT code", "energy_above_hull_meV_per_atom": 60, "magnetic_order": "none"}, "notes_on_the_results": {"notes": ["The remaining notes are on the crystal's structure and ground state.", "The crystal's relaxation began in space group R3 with 10 atoms in the primitive cell, and ended within 0.03 Å of the higher symmetry of space group R3m."]}, "run_times": {"this_property": ["Our DFT code, r²SCAN single point with Bader charges (10 atoms, 6×6×6 k-mesh): 22 s on 4 vCPUs (Intel Xeon)."]}}